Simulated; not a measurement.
{"material": "amorphous Hf₂Si₂O₅N₂", "defect": "P in place of Si", "method": "These results are calculated by density functional theory, in the hybrid HSE06 unless a key names another functional. The film is modelled by 6 periodic cells, with no surface, which were chosen from 12 for a low energy, a wide gap and few dangling bonds. First the learned potential PET-MAD-S 1.6 quenched them from the melt at about 70 K/ps, with springs to keep hot anions from pairing. r²SCAN then aged each by keeping whichever of over 100 local disturbances lowered it, and r²SCAN+rVV10 relaxed it to zero stress. Plain r²SCAN then relaxed its atoms once more. Each site is a random Si atom of a cell. The film only relaxes about the defect, and isn't melted or annealed with it, so an impurity that was there during growth may be bonded otherwise. Our plane-wave PAW DFT code relaxed each charge at fixed volume and spin, first in r²SCAN (500 eV) from distorted starts and from the neighbouring charges' structures, and then in HSE06 (450 eV) from the best of those, at Γ. Spin–orbit coupling and zero-point motion are left out. Charged cells have Kumagai and Oba's correction, and vertical levels that of Gake et al., both in our own code, with the film's dielectric constants from perturbation theory in r²SCAN, at Γ in one to three of its cells.", "known_error": "In our tests, mostly on vacancies, H and main-group guests in oxides and nitrides, a site's thermodynamic level in HSE06 moved by 0.05 eV in VASP at the same structures (root mean square), by 0.2 in a cell four times as large, and by 0.2 with 60% more starts, which moved a mean of six sites by 0.1. Most hardly moved, and a few by 1 eV or more. Those starts moved HSE06's vertical levels by 0.4 eV, and formation energies in both HSE06 and r²SCAN by 0.2, apart from two sites in Si₃N₄. Where we compared them, HSE06's gaps of such cells lay from about 1.5 eV under measured ones (SiO₂ and AlN) to about 1 over (Nb₂O₅), so whether a level near an edge is in a real film's gap isn't settled.", "check_against_measurements": "We found no measured level of an identified defect in an amorphous nitride. In HSE06, eleven vertical levels in amorphous oxides were 0.9 eV from measured absorption, photoemission and detrapping energies (root mean square), which misses our bar of 0.6, though an absorption also has the attraction that these leave out. The error in a change was 1.2 eV, against 2.1 for predicting none. HSE06's thermodynamic levels in two silicate glasses failed against redox potentials in melts: under 80% of pairs were in order, and changes were worse than predicting none. A melt compensates each charge and these cells don't, and the errors follow the defect's charge, by about 1 eV for each unit.", "definitions": "A level is the Fermi level at which two relaxed charges are equal in energy, whatever barrier lies between them. A vertical level keeps the atoms of its first charge, and has no attraction between electron and hole. Each method's edges are its own highest filled and lowest empty levels of the same cell with nothing added. They can be tail states, and they and the film's own traps can lie on the miscoordinated atoms that a fast quench leaves. U is the level at which a charge gains an electron less that at which it loses one. It is given only at sites where every carrier is on or beside the defect, and the spin on the P changes in both steps with no bond between anions made or broken, so its mean needn't be the difference of the mean levels. A carrier counts as spread if under about half of it lies in a sphere of 15 atoms' volume. So small a cell can't hold a shallow, hydrogen-like state. A state with no unpaired electron is spin-restricted. Each method has its own state of each charge, which is the lowest that it found, except that one with a spread carrier has to be 0.7 eV lower to count, and one with a carrier trapped elsewhere 0.5 eV. Charges that weren't tried can be lower, as the film itself can trap further carriers. A bond is any contact within 0.45 Å of the covalent radii's sum that no third atom bridges at over 80°. Formation energies have the Fermi level at the method's own valence edge, and exchange atoms with black P and Si. They leave out what the glass itself gained, where undoing the defect shows a gain. If the P held all the change, its formal valence would be the charge plus 4. An atom's spin or share is that in its Voronoi cell.", "charges_tried": ["+1", "0", "−1"], "site": "2 of 6", "place_angstrom": [8.82, 6.91, 10.03], "bonds_of_the_Si_that_was_there_in_r2scan": "O at 1.63, O at 1.68, N at 1.69, N at 1.72 Å", "the_host_cells_atoms_by_number_of_bonds_in_r2scan": {"Hf": {"5": 5, "6": 8, "7": 7}, "N": {"3": 13, "4": 7}, "O": {"2": 19, "3": 27, "4": 4}, "Si": {"4": 20}}, "structure_before_relaxing_made_from_the_r2scan_host": {"lattice_angstrom": [[11.455, 0.449, -0.121], [0.453, 11.034, -0.232], [-0.119, -0.224, 11.105]], "positions_angstrom": {"Hf1": [3.42, 9.98, 8.93], "Hf2": [8.61, 2.33, 2.65], "Hf3": [7.91, 3.06, 6.14], "Hf4": [0.25, 1.92, 4.17], "Hf5": [-0.2, 7.0, 1.95], "Hf6": [10.84, 3.93, 0.81], "Hf7": [9.55, 0.52, 7.88], "Hf8": [0.76, 9.98, 2.59], "Hf9": [3.11, 8.39, 0.63], "Hf10": [9.37, 10.28, 3.95], "Hf11": [5.69, 11.09, 10.83], "Hf12": [2.98, 0.39, 5.94], "Hf13": [1.41, 6.32, 4.52], "Hf14": [5.5, 1.24, 3.21], "Hf15": [6.29, 0.53, 7.94], "Hf16": [3.27, 5.1, 10.76], "Hf17": [2.29, 0.94, 0.86], "Hf18": [9.76, 4.88, 4.41], "Hf19": [0.36, 7.86, 10.0], "Hf20": [6.05, 4.34, 3.21], "N21": [8.46, 10.96, 8.68], "N22": [3.08, 7.4, 5.21], "N23": [2.16, 9.98, 4.39], "N24": [2.19, 0.65, 9.81], "N25": [6.29, 5.25, 1.44], "N26": [8.78, 5.88, 8.66], "N27": [7.44, 10.06, -0.13], "N28": [10.71, 1.06, 9.57], "N29": [4.09, 0.1, 4.29], "N30": [2.78, 10.25, 1.85], "N31": [2.93, 9.82, 6.92], "N32": [2.13, 4.4, 4.07], "N33": [8.01, 3.86, 4.06], "N34": [10.63, 3.36, 5.56], "N35": [4.58, 7.02, 0.16], "N36": [9.26, 3.08, 7.87], "N37": [-0.98, 0.41, 3.71], "N38": [7.49, 3.8, 10.07], "N39": [7.73, 6.61, -0.03], "N40": [6.3, 3.1, 7.65], "O41": [0.54, 2.04, 8.01], "O42": [11.2, 4.92, 7.79], "O43": [0.82, 2.33, 11.0], "O44": [6.53, 8.11, 1.75], "O45": [3.91, 3.89, 6.26], "O46": [6.66, 2.59, 2.12], "O47": [4.42, 1.39, 6.95], "O48": [11.1, 9.52, 8.19], "O49": [9.49, 1.88, 0.83], "O50": [5.96, 2.63, 5.14], "O51": [1.79, 2.24, 2.57], "O52": [4.78, 4.09, 9.86], "O53": [4.21, 9.72, 10.9], "O54": [8.69, 5.34, 6.08], "O55": [2.98, 4.32, 1.33], "O56": [10.85, 6.48, 3.82], "O57": [11.58, 5.56, 1.39], "O58": [7.63, 0.85, 3.7], "O59": [8.05, 1.13, 6.52], "O60": [10.55, 3.53, 2.95], "O61": [0.82, 8.05, 5.99], "O62": [8.17, 8.98, 4.8], "O63": [8.71, 8.35, 9.28], "O64": [10.08, 4.25, 10.18], "O65": [1.64, 4.99, 6.46], "O66": [6.53, 10.06, 6.5], "O67": [4.14, 8.42, 3.0], "O68": [2.09, 8.86, 9.95], "O69": [10.26, 7.17, 10.86], "O70": [8.84, 4.33, 1.4], "O71": [5.84, 1.65, 9.82], "O72": [10.96, 9.1, 3.27], "O73": [1.96, 2.2, 5.59], "O74": [1.64, 7.04, 2.75], "O75": [5.02, 5.92, 3.86], "O76": [0.81, 6.73, 8.41], "O77": [0.7, 11.24, 0.86], "O78": [10.0, 7.54, 6.67], "O79": [10.16, 10.33, -0.39], "O80": [4.31, 3.11, 3.25], "O81": [2.22, 4.58, 9.08], "O82": [7.4, 7.52, 6.89], "O83": [6.23, 10.66, 1.88], "O84": [4.2, 1.37, 1.28], "O85": [5.68, 8.14, 5.05], "O86": [5.38, 10.52, 8.83], "O87": [10.32, 10.22, 5.98], "O88": [8.74, 9.53, 2.18], "O89": [1.95, 6.81, -0.15], "O90": [0.68, 8.61, 1.0], "Si91": [4.51, 7.39, 4.28], "Si92": [2.3, 8.82, 5.71], "Si93": [6.16, 6.86, 0.78], "Si94": [6.97, 8.68, 5.82], "Si95": [10.39, 0.79, 0.0], "Si96": [8.6, 9.83, 9.92], "Si97": [7.32, 9.5, 1.47], "Si98": [8.88, 4.2, 9.13], "Si99": [0.72, 1.46, 9.56], "Si100": [10.81, 3.46, 7.26], "Si101": [5.08, 2.83, 6.51], "Si102": [8.71, 6.62, 7.13], "Si103": [3.57, 9.97, 3.29], "Si104": [2.44, 3.81, 5.62], "Si105": [7.65, 4.93, 0.45], "Si106": [1.17, 5.21, 8.08], "Si107": [10.91, 8.87, 6.72], "Si108": [6.04, 3.24, 9.4], "Si109": [2.82, 3.57, 2.73], "P110": [8.82, 6.91, 10.03]}}, "gap_in_hse06_ev": 4.17, "gap_in_r2scan_ev": 3.25, "levels": [{"charges": "+1/0", "above_valence_edge_in_hse06_ev": 3.26, "below_conduction_edge_in_hse06_ev": 0.91, "above_valence_edge_in_r2scan_ev": 2.58, "notes_on_hse06": ["Here a carrier lies mainly on the film's atoms beyond the defect's first neighbours at charge 0, in a trap that the film has anyway or that the defect made."]}, {"charges": "0/−1", "above_valence_edge_in_hse06_ev": 2.99, "below_conduction_edge_in_hse06_ev": 1.18, "above_valence_edge_in_r2scan_ev": 2.32, "notes_on_hse06": ["Here a carrier lies mainly on the film's atoms beyond the defect's first neighbours at charge 0, in a trap that the film has anyway or that the defect made."]}, {"charges": "+1/−1", "above_valence_edge_in_hse06_ev": 3.13, "below_conduction_edge_in_hse06_ev": 1.05, "above_valence_edge_in_r2scan_ev": 2.45}], "vertical_levels": [{"from_charge": "−1", "to_charge": "0", "above_valence_edge_in_hse06_ev": 0.17, "below_conduction_edge_in_hse06_ev": 4.01}], "states_in_hse06": [{"charge": "+1", "unpaired_electrons": 0, "lowest_of_the_charges_tried_at_fermi_levels": "below 3.13 eV", "formation_energy_in_r2scan_ev": 0.19, "correction_included_in_hse06_ev": 0.15, "bonds_of_the_added_P": "O at 1.55, O at 1.56, N at 1.60, N at 1.63 Å", "unpaired_electrons_tried_in_either_method": [0], "starts": {"HSE06": 1, "r²SCAN": 8}, "largest_force_ev_per_angstrom": 0.042, "relaxed_positions_of_atoms_that_moved_over_0.15_angstrom": {"O63": [8.51, 8.29, 9.32], "O69": [10.15, 7.14, 10.68]}}, {"charge": "0", "unpaired_electrons": 1, "carriers": "some trapped elsewhere in the film", "formation_energy_in_r2scan_ev": 2.77, "bonds_of_the_added_P": "O at 1.53, O at 1.56, N at 1.61, N at 1.63 Å", "atoms_with_most_spin": [{"atom": "Hf4", "spin": 0.3, "from_the_added_atom_angstrom": 7.7, "bonds": "N at 2.04, O at 2.06, N at 2.10, O at 2.21, O at 2.22 Å"}, {"atom": "Hf12", "spin": 0.29, "from_the_added_atom_angstrom": 8.3, "bonds": "N at 2.04, O at 2.12, O at 2.13, N at 2.14, N at 2.23 Å"}], "other_minima": [{"uncorrected_energy_over_this_in_hse06_ev": 1.54, "unpaired_electrons": 1, "carriers": "on or beside the defect"}], "unpaired_electrons_tried_in_either_method": [1], "starts": {"HSE06": 2, "r²SCAN": 16}, "largest_force_ev_per_angstrom": 0.033, "relaxed_positions_of_atoms_that_moved_over_0.15_angstrom": {"Hf1": [3.27, 10.02, 8.99], "Hf4": [0.36, 2.02, 4.2], "Hf5": [-0.77, 7.35, 2.27], "Hf6": [10.81, 4.21, 0.83], "Hf10": [9.5, 10.68, 4.4], "Hf12": [2.73, 0.41, 5.79], "Hf15": [6.04, 0.45, 7.99], "Hf19": [0.36, 7.8, 10.17], "N23": [2.22, 9.79, 4.4], "N24": [2.14, 0.71, 9.95], "N26": [8.62, 5.92, 8.57], "N35": [4.59, 6.97, 0.01], "N40": [6.3, 2.84, 7.64], "O43": [0.74, 2.45, 11.07], "O44": [6.43, 8.07, 1.61], "O45": [4.05, 3.92, 6.2], "O48": [11.1, 9.44, 8.37], "O49": [9.38, 1.77, 0.81], "O50": [6.01, 2.46, 5.14], "O56": [10.75, 6.59, 4.01], "O57": [11.14, 5.97, 1.4], "O59": [8.59, 1.15, 6.18], "O62": [8.21, 9.18, 4.67], "O63": [8.34, 8.32, 9.21], "O68": [2.02, 8.93, 10.11], "O69": [10.04, 7.16, 10.46], "O72": [10.79, 9.35, 3.54], "O73": [2.0, 2.39, 5.64], "O74": [1.34, 7.4, 2.91], "O82": [7.43, 7.58, 6.68], "O83": [6.43, 10.53, 1.99], "O84": [4.21, 1.23, 1.4], "O85": [5.73, 8.22, 4.87], "O87": [10.49, 10.18, 6.19], "O88": [8.88, 8.79, 1.88], "O90": [0.26, 8.62, 1.1], "Si94": [7.01, 8.78, 5.65], "Si97": [7.44, 9.33, 1.43], "Si104": [2.54, 3.94, 5.63], "Si107": [11.04, 8.77, 6.89], "P110": [8.65, 6.93, 9.85]}}, {"charge": "−1", "unpaired_electrons": 0, "carriers": "on or beside the defect", "lowest_of_the_charges_tried_at_fermi_levels": "above 3.13 eV", "formation_energy_in_r2scan_ev": 5.08, "correction_included_in_hse06_ev": 0.08, "bonds_of_the_added_P": "O at 1.59, N at 1.68, N at 1.69, Hf at 3.11 Å", "other_minima": [{"uncorrected_energy_over_this_in_hse06_ev": 0.62, "unpaired_electrons": 2, "carriers": "some trapped elsewhere in the film"}], "unpaired_electrons_tried_in_either_method": [0, 2], "starts": {"HSE06": 2, "r²SCAN": 34}, "largest_force_ev_per_angstrom": 0.037, "relaxed_positions_of_atoms_that_moved_over_0.15_angstrom": {"Hf1": [3.13, 10.0, 9.08], "Hf2": [8.64, 2.3, 2.51], "Hf3": [8.07, 2.96, 5.97], "Hf5": [-0.38, 7.07, 2.55], "Hf6": [10.78, 4.62, 0.8], "Hf9": [3.34, 8.37, 0.69], "Hf10": [9.4, 10.53, 4.15], "Hf13": [1.6, 6.25, 4.77], "Hf15": [6.08, 0.41, 8.04], "Hf16": [3.46, 5.05, 10.83], "Hf17": [2.13, 1.02, 0.97], "Hf18": [9.75, 5.04, 4.19], "Hf19": [0.37, 7.43, 10.46], "N21": [8.38, 10.83, 8.51], "N22": [3.26, 7.46, 5.26], "N24": [1.94, 0.7, 9.97], "N25": [6.44, 5.26, 1.34], "N26": [8.64, 5.92, 8.49], "N28": [10.51, 1.12, 9.65], "N32": [2.21, 4.33, 4.2], "N35": [4.78, 7.01, 0.1], "N38": [7.47, 3.8, 9.92], "N39": [7.92, 6.54, -0.16], "N40": [6.38, 2.82, 7.63], "O41": [0.41, 2.06, 8.11], "O43": [0.55, 2.5, 11.14], "O44": [6.74, 8.12, 1.65], "O45": [4.06, 3.81, 6.26], "O49": [9.08, 1.3, 0.86], "O50": [6.05, 2.46, 5.13], "O54": [8.68, 5.48, 5.89], "O56": [11.08, 6.58, 4.44], "O57": [9.76, 5.97, 2.38], "O59": [8.54, 1.08, 6.15], "O60": [10.69, 3.63, 2.77], "O61": [0.98, 7.96, 6.16], "O62": [8.21, 9.21, 4.95], "O63": [8.3, 8.26, 9.24], "O64": [9.97, 4.44, 10.1], "O65": [1.85, 4.93, 6.65], "O66": [6.3, 10.03, 6.49], "O68": [1.95, 8.79, 10.18], "O69": [11.29, 6.26, 11.66], "O70": [8.83, 3.98, 1.12], "O72": [10.96, 9.24, 3.55], "O74": [1.55, 6.86, 2.95], "O76": [0.84, 6.67, 8.64], "O79": [10.14, 10.1, -0.58], "O81": [2.2, 4.54, 9.29], "O85": [5.85, 8.18, 4.73], "O86": [5.14, 10.58, 8.89], "O87": [10.54, 10.2, 5.96], "O88": [8.8, 9.64, 2.31], "O89": [2.24, 6.8, 0.06], "O90": [0.35, 8.54, 1.24], "Si93": [6.37, 6.88, 0.69], "Si95": [10.23, 0.62, 0.0], "Si97": [7.44, 9.59, 1.49], "Si98": [8.81, 4.26, 8.99], "Si99": [0.48, 1.57, 9.72], "Si101": [5.17, 2.69, 6.48], "Si102": [8.67, 6.68, 6.97], "Si104": [2.54, 3.74, 5.74], "Si105": [7.72, 4.85, 0.31], "Si106": [1.21, 5.17, 8.22], "P110": [8.91, 6.92, 9.83]}}]}